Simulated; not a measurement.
{"formula": "Ba3Sr2Al5Sn", "space_group": "P-6m2", "property": "Mössbauer parameters", "of": {"nucleus": "119Sn"}, "method": {"name": "r²SCAN", "program": "dft", "known_error": "In our tests its isomer shifts missed 27 measured ones by 0.12 mm/s on average, and its splittings were typically a quarter off, and too large for tin(II)."}, "notes": ["The parameters are for atoms at rest. Velocities are for the γ ray of 23.87 keV. The splitting has the sign of eQVzz, for the excited level's tabulated quadrupole moment Q of −132 mb (Stone, IAEA, INDC(NDS)-0833, 2021).", "The isomer shift is against CaSnO₃ or SnO₂, from the density at the nucleus by a straight line that is fitted to the measured shifts of 27 sites. How well it ranks similar crystals hasn't been tested.", "Spin–orbit coupling is left out, which can move the gradients at and beside Sn. In our tests it moved some heavy elements' by next to nothing, and Bi's in Bi₂Se₃ by over half."], "structure": {"cell": {"a": 5.971, "c": 11.099}, "sites": [["Ba", "1a", 0, 0, 0], ["Ba", "2h", "1/3", "2/3", 0.199], ["Sr", "2i", "2/3", "1/3", 0.3305], ["Al", "2g", 0, 0, 0.3205], ["Al", "3k", 0.1764, 0.8236, 0.5], ["Sn", "1e", "2/3", "1/3", 0]], "relaxed_in": "r²SCAN", "starting_structure": "a calculated one from the Open Quantum Materials Database"}, "values": {"sites": {"Sn": {"isomer_shift_mm_per_s": 1.96, "quadrupole_splitting_mm_per_s": -0.71, "Vzz_1e21_V_per_m2": 8.59, "asymmetry": 0, "Vzz_axis": "along c (towards a neighbouring Sr)"}}}, "ground_state": {"method": "r²SCAN", "program": "dft", "energy_above_hull_meV_per_atom": 16, "magnetic_order": "none"}, "notes_on_the_results": {"notes": ["By Löwdin's projections, Sn's valence shell holds 1.39 s and 3.15 p electrons, of which the p orbital along the axis of Vzz holds 1.01 electrons, and the two across it 1.07 each on average. These counts move charge from anions to cations, so they compare only between sites with like neighbours, and to about 0.03 electron. In our tests an imbalance of under 0.2 electron followed the gradient poorly. In a few test crystals an s electron was worth about +3.6 mm/s of shift, and a p electron −0.4."]}, "run_times": {"this_property": ["r²SCAN single point with electric field gradients (11 atoms, 726 k-points): 11 s on 16 vCPUs (AMD EPYC).", "r²SCAN single point with electric field gradients (11 atoms, 405 k-points): 20 s on 4 vCPUs (AMD EPYC).", "r²SCAN single point (11 atoms, 405 k-points): 26 s on 4 vCPUs (AMD EPYC).", "Together these used 6.0 vCPU-minutes."]}}